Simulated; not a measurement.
{"material": "amorphous Ta₉₃Lu₇ oxide", "nominal_atomic_percent": {"Lu": 2.04, "O": 70.85, "Ta": 27.11}, "how_its_cells_were_made": "The learned potential PET-MAD-S 1.6 cooled 6 melts of about 103 atoms (starting temperature 4100 to 4500 K) at 90 to 99 K/ps, with its pressure corrected to DFT's, to 45% of their starting temperature, and then to 300 K in a few ps. VASP, in r²SCAN+rVV10 without spin, then relaxed each glass's atoms and volume at 0 K. Springs kept the hot anions from pairing. So fast a quench leaves more disorder than a real glass has, and the composition may really crystallise or unmix.", "cell": "Number 3 of 6. One cell's values scatter about the glass's.", "atoms_in_the_cell": {"Lu": 2, "O": 73, "Ta": 28}, "structure": {"method": "A learned potential's quench, last relaxed in r²SCAN+rVV10 by our DFT code.", "cubic_cell_side_angstrom": 11.261, "positions_angstrom": {"Lu": [[0.66, 8.03, 5.28], [5.53, 0.94, 9.42]], "O": [[2.85, 2.6, 1.87], [7.33, 2.79, 5.7], [8.26, 4.06, 10.22], [6.37, 3.96, 3.31], [2.53, 5.52, 8.28], [1.48, 0.84, 0.69], [11.11, 1.72, 5.13], [7.23, 3.89, 8.02], [0.8, 8.69, 8.57], [9.41, 6.18, 11.19], [10.01, 4.53, 2.03], [10.94, 0.39, 2.43], [2.69, 9.44, 0.97], [6.42, 5.44, 5.63], [11.23, 6.92, 7.06], [9.49, 9.22, 3.11], [10.22, 1.81, 9.71], [2.8, 4.13, 10.78], [7.91, 3.0, 1.22], [8.86, 5.84, 6.8], [7.8, 8.68, 7.41], [10.35, 10.66, 11.01], [4.76, 5.88, 10.22], [9.98, 4.18, 4.92], [1.5, 10.64, 9.73], [6.94, 8.83, 2.81], [5.53, 2.01, 1.45], [8.7, 2.01, 3.5], [8.16, 11.07, 1.59], [8.54, 8.77, 0.54], [0.04, 8.75, 1.31], [5.51, 3.16, 10.19], [5.36, 10.47, 1.87], [4.62, 3.55, 5.18], [3.3, 6.92, 0.69], [6.2, 8.0, 0.21], [10.08, 9.13, 5.71], [0.7, 5.69, 5.09], [3.89, 10.26, 9.68], [0.76, 3.25, 3.18], [0.66, 0.89, 7.9], [7.89, 6.15, 2.25], [2.38, 0.48, 3.5], [3.86, 1.27, 10.83], [5.41, 7.39, 7.06], [3.44, 7.72, 9.01], [8.98, 0.67, 6.1], [1.14, 6.01, 2.17], [9.46, 7.92, 9.36], [5.18, 1.82, 7.49], [0.95, 3.84, 6.9], [9.62, 10.53, 8.24], [5.12, 6.57, 2.9], [2.53, 8.02, 6.67], [9.7, 3.13, 7.2], [7.26, 10.11, 5.23], [4.37, 9.91, 4.57], [6.19, 0.87, 3.79], [6.55, 10.66, 10.47], [3.34, 10.47, 7.12], [6.87, 5.68, 0.04], [7.74, 7.47, 5.03], [10.17, 6.74, 3.67], [4.82, 4.63, 1.27], [5.04, 4.82, 7.86], [1.85, 8.25, 3.43], [3.72, 5.97, 5.34], [7.22, 6.54, 8.94], [10.66, 5.21, 8.67], [1.29, 10.12, 5.41], [1.09, 6.74, 10.47], [2.67, 1.5, 5.89], [7.62, 1.45, 8.9]], "Ta": [[2.79, 5.85, 10.11], [10.66, 5.07, 6.63], [6.27, 4.75, 9.5], [2.62, 9.32, 8.44], [8.79, 2.8, 8.89], [6.91, 2.31, 2.71], [11.07, 7.04, 9.01], [8.1, 7.34, 10.59], [7.33, 6.95, 6.89], [5.18, 5.19, 4.33], [2.87, 10.92, 5.29], [0.07, 5.05, 3.38], [8.79, 10.08, 6.48], [10.84, 0.06, 9.34], [2.75, 10.94, 11.12], [5.14, 6.48, 1.0], [8.51, 4.76, 1.0], [5.78, 3.32, 6.69], [1.01, 2.04, 6.51], [6.03, 10.26, 3.81], [3.71, 6.61, 7.12], [6.79, 9.88, 0.83], [8.51, 7.6, 3.37], [1.29, 1.54, 2.48], [4.11, 2.97, 0.59], [9.96, 10.28, 1.61], [9.15, 2.36, 5.26], [1.63, 7.89, 1.69]]}}, "density": {"method": "The volume that VASP's r²SCAN+rVV10 gave after the learned potential's quench.", "known_error": "It was 4% from the measured density (root mean square) in 45 oxide glasses and dense films.", "g_per_cm3": 7.66}, "thermal_conductivity": {"method": "Calculated by the harmonic theory of Allen and Feldman, in r²SCAN+rVV10 without spin, by our plane-wave PAW DFT code. That relaxed the cell's atoms again at its volume, to 0.003 eV/Å, and found its force constants by perturbation theory, at 500 eV and Γ. They were interpolated to 4×4×4 wavevectors, with the long-ranged forces of the Born charges. A mode's diffusivity sums its couplings to the others by the heat flux, and we gave that sum's delta function a Gaussian's standard deviation of 1.1 meV, which is four spacings of the lower half of the modes. The modes have Bose–Einstein statistics, and the structure is frozen at every temperature. Anharmonicity, the long free paths of sound waves, any electrons' heat and a film's interfaces are left out.", "known_error": "It usually reads low, and it failed its check on films. For about 55 bulk oxide glasses at room temperature, it gave a median 0.8 of the measured value, and 0.65 to 1.1 for eight in ten. About a quarter of those were measured as diffusivities, which we multiplied by our own heat capacities. For 19 oxide and nitride films the median was 0.8 too, but that range was 0.5 to 1.6, and it predicted the changes between one laboratory's films no better than assuming none. In–Zn and In–Ga–Zn oxides read 0.45 to 0.75, and no oxide of Hf or Zr could be checked. Other temperatures are nearly unchecked, and the cold values can be much lower still, as Si₃N₄'s was at 100 K.", "at_300_k_w_per_m_k": 0.652, "along_x_y_and_z_at_300_k_w_per_m_k": [0.583, 0.69, 0.682], "by_temperature_w_per_m_k": {"100 K": 0.345, "150 K": 0.462, "200 K": 0.546, "250 K": 0.607, "300 K": 0.652, "400 K": 0.711, "500 K": 0.746, "600 K": 0.768}}, "dielectric_response": {"method": "Perturbation theory in r²SCAN+rVV10 by our DFT code, on a shifted 2×2×2 mesh, with the ions' part from the harmonic modes at Γ. One soft mode can dominate that part in a cell.", "known_error": "These weren't themselves checked against measurements. In 356 oxide cells both constants were a median 2% above those of a method in VASP, whose static constant erred by about 25% against measured oxides. That one was 1.6 to 1.8 times too high for five of nine films with much La or Zr, and only 0.4 to 0.6 of the four highest measured constants, those of Nb₂O₅, SrTa₂O₆, LaLuO₃ and a bismuth borate.", "electronic_dielectric_constant": 4.22, "static_dielectric_constant": 18.5, "mean_born_charges_e": {"Lu": 4.34, "O": -2.44, "Ta": 6.06}}, "run_times": ["r²SCAN+rVV10 relaxation, perturbation theory with a field and Allen–Feldman sums in our DFT code (103 atoms): 619 s on 16 vCPUs (AMD EPYC)."]}